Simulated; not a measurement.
{"formula": "Co2MnSn", "space_group": "Fm-3m", "property": "surface energy and work function", "of": {"face": "(1 0 0)", "terminations": ["2 Co, with MnSn at 1.49 Å beneath it as cut", "MnSn, with 2 Co at 1.49 Å beneath it as cut"]}, "method": {"name": "r²SCAN on a slab", "program": "dft", "known_error": "In our r²SCAN tests on four faces of Fe and Ni, work functions were 0.25 to 1.0 eV too low, and Fe's mean surface energy matched measurement; other magnets' are untested."}, "notes": ["The slab was started in the crystal's magnetic order, and no other was tried at the face.", "The surface stress is rough: in our test on one face of a metal, it went from 0.8 to 1.9 N/m with the mesh and the thickness.", "The moments are sizes, for each element's outermost atoms, however deep those lie. Each is within a sphere whose radius is about 0.4 of its atom's shortest bond, so a change in that bond at the face changes the value by that alone.", "The cut breaks 22.6 Co–Mn (2.58 Å), 22.6 Co–Sn (2.58 Å), 11.3 Co–Co (2.98 Å) and 11.3 Mn–Sn (2.98 Å) bonds per nm², for the two new faces together.", "The slab's two sides differ, so its energy and stress are their means, and any pair of numbers is in the order of the terminations.", "The slab is bare and stoichiometric. A learned potential (PET-OMat) chose its cut and starting positions, from which r²SCAN relaxed it, with its middle held. A reconstruction may have been missed, and no other thickness was tried.", "The values leave out spin–orbit coupling.", "The remaining notes are on the crystal's structure and ground state.", "A non-collinear magnetic order, of which none was calculated, may be lower.", "r²SCAN can give a metal moments that are too large, or that the real one lacks, and can choose the wrong order."], "structure": {"cell": {"a": 5.951}, "sites": [["Co", "8c", 0.25, 0.25, 0.25], ["Mn", "4a", 0, 0, 0], ["Sn", "4b", 0.5, 0.5, 0.5]], "relaxed_in": "r²SCAN", "starting_structure": "a measured one from the Crystallography Open Database", "slab": {"atoms": 32, "thickness_A": 11.9, "surface_cell": {"a": 5.95, "b": 5.95, "gamma": 90.0}}}, "values": {"mean_surface_energy_J_per_m2": 1.9, "work_function_eV": [4.2, 4.01], "mean_tensile_surface_stress_averaged_over_directions_N_per_m": 2.3, "outer_atoms_move_out_from_slab_middle_A": [{"Co": 0.12}, {"Mn": -0.06, "Sn": 0.09}], "moment_within_spheres_of_topmost_atoms_μB": [{"Co": 1.88, "Mn": 3.58}, {"Co": 1.34, "Mn": 3.83}], "their_moment_within_spheres_in_the_crystal_μB": [{"Co": 1.06, "Mn": 3.4}, {"Co": 1.06, "Mn": 3.4}]}, "ground_state": {"method": "r²SCAN", "program": "dft", "energy_above_hull_meV_per_atom": 0, "magnetic_order": "ferromagnetic"}, "notes_on_the_results": {"notes": ["Another cut of this face gives 2.02 J/m²."]}, "run_times": {"this_property": ["The learned potential PET-OMat, first guess at the structure, which DFT may not use (4 atoms): 10 s on 4 vCPUs (Intel Xeon).", "The learned potential PET-OMat, screening and relaxations of candidate slabs, 3 runs (at most 96 atoms): from 13 s (1 face) to 58 s (7 faces) on 16 vCPUs, summing to 1.7 min.", "r²SCAN relaxation in a fixed cell, 6 runs (spin-polarised, cell with vacuum): from 64 s (12 atoms, 81 k-points, 5 steps) to 17 min (32 atoms, 49 k-points, 6 steps) on 16 vCPUs, summing to 56 min.", "r²SCAN single point, 9 runs (spin-polarised): from 80 s (12 atoms, 169 k-points, cell with vacuum) to 9.2 min (32 atoms, 91 k-points, cell with vacuum) on 16 vCPUs, summing to 41 min.", "r²SCAN single point, 2 runs (4 atoms, spin-polarised): 2.6 min (3,211 k-points) and 5.8 min (4,030 k-points) on 4 vCPUs (AMD EPYC).", "Together these used 27 vCPU-hours.", "These runs were for 6 cuts of its faces together."]}}